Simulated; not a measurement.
{"property": "adsorption energy", "adsorbate": "RuCp2", "adsorbate_name": "bis(cyclopentadienyl)ruthenium", "adsorbate_formula": "C10H10Ru", "surface": "bare Ta(110)", "series": ["Adsorption of compounds of Ru on bare Ta(110), changing the ligands", "Adsorption of the compounds MCp2 on bare Ta(110), changing the central atom M", "Adsorption of RuCp2 on the close-packed faces of bare metals, changing the metal"], "definition": "The energy of the slab with one adsorbate, less those of the relaxed clean slab and the free adsorbate, so that a negative one means binding. It has no zero-point, thermal or spin–orbit term.", "method": "Plane-wave PAW DFT, with a dipole correction and Gaussian smearing of 0.2 eV, extrapolated to none. r²SCAN+rVV10 relaxed the slabs at a cutoff of 570 eV with a shifted 3×3 mesh. rev-vdW-DF2 and vdW-DF2 each relaxed the lowest structure and its references again, with no search of its own (so a looser form may be lower in it) and with the slab scaled to its own lattice, at 510 eV (570 for vdW-DF2). The free adsorbate is in a box, at Γ with 0.01 eV of smearing, relaxed from a conformer that the learned potential OrbMol chose. The DFT code's cutoffs are the middle of a smooth edge, and its single points have its search for lower electronic states. The slab's runs have no spin, and that with the adsorbate was tested for a magnetic state.", "slab": "The slab was cut from the bulk crystal, with 4 atomic layers. The lowest 2 are held at the bulk's places. Its cell has 64 Ta, and one adsorbate on one side, which is 0.81 per nm².", "search": "The learned potential PET-MAD with D3 and another learned potential proposed poses from 240 starts and 48 further moves. DFT took a few steps in 14 trials, and went on to relax 2. The search was for the whole molecule, and didn't look for its reactions, whose products may lie much lower. A further search with PET-MAD, from 80 more starts, let the molecule's ligands slip on its metal, and DFT's trials include its best whole poses. Starts were put in contact, so a barrier may lie between the gas and a structure here.", "known_errors": "Against 16 measured energies of NH₃ and small organic molecules on Cu, Ag, Au and Pt, r²SCAN+rVV10 failed our check. It missed them by 0.22 eV on average (31% of their mean), always binding too strongly, and changes between like cases by 0.22 eV (42%). The other methods' errors in the energies were 11% in rev-vdW-DF2, 34% in vdW-DF2 and 55% in RPBE (4 cases). None of those adsorbates had Ru. Against the RPA on its own structures, on Cu, Ru, Mo and TiN, r²SCAN+rVV10 bound molecules more strongly by 0.42 eV on average (44%, in 38 cases), and atoms and radicals by 0.45 eV (12%, in 17). rev-vdW-DF2 did so by 21% and 13%. In 70 random cases, two searches that were at least as thorough as this one differed by over 0.05 eV in five (by up to 1.2 eV, or about 50%), and in a sixth only one of them found a minimum with the molecule whole. So a lower structure is missed in a few per cent or more. In 25 cases, 1.3 to 2 times the area moved the energy by 0.02 eV on average (1%), and 0.19 at most. On ten metallic faces two more held layers moved CO's and O's energies by 0.06 eV on average (2%), and by 0.13 at most.", "notes": ["A ligand has slipped or loosened, so that 6 of the molecule's 10 Ru–C bonds are still near a normal length."], "doubts": ["Some of these results are doubtful; see the notes after them."], "adsorption_energy_eV": {"r²SCAN+rVV10": -4.46, "rev-vdW-DF2": -3.76, "vdW-DF2": -2.21}, "agreement": "The 3 functionals agree on the sign. They span 2.25 eV, or 50% of r²SCAN+rVV10's value.", "in_r²SCAN+rVV10": {"geometry": {"about": "A bond here is a distance within 0.4 Å of the sum of two covalent radii, or 0.3 Å with H.", "binding": "Its Ru is bonded to 4 Ta of the surface; 2 of its C are each bonded to 1 Ta of the surface; 2 of its C are each bonded to 2 Ta of the surface; 1 of its C is bonded to 3 Ta of the surface; 1 of its H is bonded to 1 Ta of the surface. Within the adsorbate 4 Ru–C bonds opened.", "bonds_to_the_surface": {"adsorbate Ru (which had bonds to 10 C) to surface Ta": {"ang": [2.57, 2.62, 2.71, 3.4], "bond_index_ICOBI": [0.65, 0.64, 0.64, null]}, "adsorbate C (which had bonds to 2 C, 1 H and 1 Ru) to surface Ta": {"ang": [2.13, 2.19, 2.26, 2.36, 2.4, 2.44, 2.44, 2.45, 2.48], "bond_index_ICOBI": [0.62, 0.41, 0.46, 0.37, 0.33, 0.28, 0.26, 0.25, 0.26]}, "adsorbate H (which had bonds to 1 C) to surface Ta": {"ang": [2.28], "bond_index_ICOBI": [0.04]}}, "height_of_its_lowest_C_over_the_outermost_Ta_ang": 1.77, "its_most_changed_bonds_free_and_adsorbed_ang": {"Ru–C": [[2.178, 4.603], [2.177, 4.591], [2.178, 3.392], [2.177, 3.278]], "C–C": [[1.429, 1.579], [1.429, 1.537], [1.429, 1.521], [1.429, 1.505]], "C–H": [[1.079, 1.11], [1.079, 1.091], [1.079, 1.089], [1.079, 1.087]]}, "largest_move_in_the_slab_but_for_H_ang": {"Ta": 0.2}, "shortest_distance_to_its_periodic_images_ang": 4.33}, "parts_of_the_energy_eV": {"straining_the_slab": 0.43, "straining_the_adsorbate": 8.89, "between_its_periodic_images_without_the_slab": -0.01, "joining_the_two_in_those_shapes": -13.77}, "rVV10's_term_within_the_whole_eV": -1.0, "bader_charges_e": {"net_on_the_adsorbate's_atoms": -2.5, "at_its_closest_bonds_before_and_after": {"adsorbate C (which had bonds to 2 C, 1 H and 1 Ru)": [-0.11, -0.29], "adsorbate Ru (which had bonds to 10 C)": [0.67, -0.32], "adsorbate H (which had bonds to 1 C)": [0.04, -0.01], "surface Ta": [-0.13, 0.77]}}, "dipole_of_the_free_adsorbate_debye": 0.0, "work_function_clean_and_covered_eV": [4.98, 3.74], "d_band_centre_of_the_clean_site_from_the_fermi_level_eV": {"Ta": 1.24}, "other_relaxed_structures": [{"binding": "Its Ru is bonded to 3 Ta of the surface; 2 of its C are each bonded to 2 Ta of the surface; 4 of its C are each bonded to 1 Ta of the surface; 1 of its C is bonded to 3 Ta of the surface; 3 of its H are each bonded to 1 Ta of the surface. Within the adsorbate 2 Ru–C bonds opened.", "closest_bonds": ["adsorbate Ru (which had bonds to 10 C) to surface Ta, 2.70 Å", "adsorbate Ru (which had bonds to 10 C) to surface Ta, 2.73 Å"], "energy_from_the_same_zero_eV": -4.2}], "structure": {"about": "In Å, from the slab's nearest atom, with z along the outward normal.", "cell_ang": [[11.41, 0.0, 0.0], [-3.803, 10.757, 0.0], [0.0, 0.0, 28.0]], "adsorbate": ["Ru -3.17 -3.81 1.91", "C -3.85 -3.40 4.06", "C -3.03 -4.57 4.09", "C -3.67 -5.57 3.32", "C -4.89 -5.02 2.82", "C -5.00 -3.67 3.27", "H -3.64 -2.46 4.54", "H -2.08 -4.67 4.59", "H -3.32 -6.58 3.16", "H -5.67 -5.60 2.33", "H -5.83 -3.01 3.10", "C -0.10 -2.68 1.87", "C -1.53 -2.31 2.22", "C -1.58 -0.83 1.68", "C -0.24 -0.27 2.10", "C 0.72 -1.38 1.88", "H 0.29 -3.53 2.44", "H -1.69 -2.28 3.29", "H -2.43 -0.26 2.11", "H -0.16 0.38 2.96", "H 1.63 -1.34 2.48"], "nearest_atoms_of_the_slab": ["Ta 0.00 0.00 0.00", "Ta -1.81 -2.64 0.07", "Ta 1.08 -2.66 -0.07", "Ta -2.92 0.06 -0.10", "Ta -3.69 -5.39 -0.11", "Ta -6.59 -5.39 -0.15", "Ta -4.71 -2.63 0.02", "Ta 2.90 -0.03 -0.09", "Ta -0.89 -5.37 -0.07", "Ta -5.62 -8.10 -0.18", "Ta 2.04 -5.44 -0.13", "Ta -7.52 -2.72 -0.13", "Ta -2.77 -8.09 -0.14", "Ta -0.90 2.69 -0.12"]}}, "as_the_other_functionals_relaxed_it": {"rev-vdW-DF2": {"lattice_longer_by_percent": 0.2, "bond_from_its_Ru_to_Ta_ang": 2.58}, "vdW-DF2": {"lattice_longer_by_percent": 2.7, "binding": "Its Ru is bonded to 4 Ta of the surface; 2 of its C are each bonded to 1 Ta of the surface; 2 of its C are each bonded to 2 Ta of the surface; 1 of its C is bonded to 3 Ta of the surface. Within the adsorbate 4 Ru–C bonds opened.", "bond_from_its_Ru_to_Ta_ang": 2.65}}, "orbital_levels_from_the_vacuum_eV": {"about": "An empty level within 1.2 eV of the vacuum is left out.", "r²SCAN+rVV10": {"free_adsorbate": {"highest_filled": -4.82}}}, "notes_on_the_results": {"doubts": ["It counts as whole, but has 4 Ru–C bonds stretched by over 18%, and so has gone part of the way to a reaction."]}, "runs_below": "They are those on the slab with its adsorbate, and any that ran out of memory. The references' had like inputs, and are left out with their warnings. The first steps were stopped after six on purpose, which the DFT code can call a failure.", "run_times": ["relaxations with a learned potential, and not DFT (85 atoms): 37 s on one shared H100.", "search for poses with the learned potential PET-MAD-S 1.6.0 and D3, 2 runs (85 atoms): 785 to 916 s each on 16 vCPUs (AMD EPYC).", "run in the DFT code that needed more memory, 12 runs: 179 to 841 s each on 8 vCPUs (AMD EPYC, Intel Xeon).", "r²SCAN+rVV10 first steps from several poses in the DFT code, 4 runs (85 atoms): 1,117 to 2,381 s each on 16 vCPUs (AMD EPYC, Intel Xeon).", "r²SCAN+rVV10 relaxation, 3 runs (85 atoms): 270 to 650 s each on 16 vCPUs (AMD EPYC, Intel Xeon).", "run in the DFT code that needed more memory: 968 s on 16 vCPUs (AMD EPYC).", "r²SCAN+rVV10 single point (85 atoms): 1,461 s on 32 vCPUs (AMD EPYC).", "r²SCAN+rVV10 single point (85 atoms): 496 s on 16 vCPUs (AMD EPYC).", "rev-vdW-DF2 relaxation (85 atoms): 1,128 s on 16 vCPUs (Intel Xeon).", "rev-vdW-DF2 single point (85 atoms): 274 s on 16 vCPUs (Intel Xeon).", "vdW-DF2 relaxation (85 atoms): 1,731 s on 16 vCPUs (AMD EPYC).", "vdW-DF2 single point (85 atoms): 186 s on 16 vCPUs (Intel Xeon)."]}